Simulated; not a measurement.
{"formula": "Zr6MnAl2", "space_group": "P-62m", "property": "altermagnetism and spin splitting", "method": {"name": "r²SCAN", "program": "dft", "known_error": "Its classing of a given order agreed with a second analysis for all 137 antiferromagnets in our tests, so it is as sure as the calculated order and structure."}, "notes": ["The remaining notes are on the crystal's structure and ground state.", "r²SCAN can give a metal moments that are too large, or that the real one lacks, and can choose the wrong order."], "structure": {"cell": {"a": 7.978, "c": 3.378}, "sites": [["Zr", "3f", 0.3894, 0, 0], ["Zr", "3g", 0.7377, 0, 0.5], ["Mn", "1a", 0, 0, 0], ["Al", "2d", "1/3", "2/3", 0.5]], "relaxed_in": "r²SCAN", "starting_structure": "a calculated one from the Alexandria database"}, "values": {"is_altermagnet": false, "largest_spin_moment_within_a_sphere_μB": 2.85}, "ground_state": {"method": "r²SCAN", "program": "dft", "energy_above_hull_meV_per_atom": 60, "magnetic_order": "antiferromagnetic"}, "notes_on_the_results": {"notes": ["In the calculated order, spins are opposed in all of the Mn–Mn pairs at 3.38 Å. The real crystal's pattern can be another.", "It isn't an altermagnet, since a translation takes one spin's atoms to the other's, which makes the two spins' bands the same at every k-point. None of the orders that were searched is one."]}}